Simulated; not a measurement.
{"formula": "KLi3GeO4", "space_group": "P-1", "property": "relaxed structure and formation energy", "method": {"name": "r²SCAN", "program": "dft", "known_error": "On oxides and halides in our tests, it missed measured formation enthalpies by 0.07 eV per atom and volumes by 1% on average. Its competing phases and elements may have used any of our builds. Put on one zero, their energies agreed within 0.13 meV per atom in nine of ten, but about one magnetic run in fifty ended in another state."}, "notes": ["A learned potential took the relaxation's first steps, and DFT finished it. No distortion of lower symmetry was looked for, except any that an order of spins or orbitals brings, so the crystal may be unstable against one.", "The hull is built from a list of measured and predicted phases of these elements, in the same method. Most of those were relaxed by a learned potential and then loosely by DFT, which in a few left the potential's cell as it was.", "A label such as K1 counts that element's sites, in the structure's order.", "The formation energy is relative to bcc K, bcc Li, diamond Ge and O₂ molecules.", "Our list of phases has no other structure of this formula, so none was compared.", "The gap in r²SCAN is typically 20 to 30% too narrow, by our tests."], "structure": {"cell": {"a": 5.83, "b": 7.447, "c": 9.889, "alpha": 83.47, "beta": 76.48, "gamma": 79.65}, "sites": [["K", "2i", 0.0014, 0.3836, 0.3845], ["K", "2i", 0.0414, 0.1412, 0.128], ["Li", "2i", 0.1897, 0.4485, 0.8969], ["Li", "2i", 0.1959, 0.1755, 0.6465], ["Li", "2i", 0.1889, 0.9439, 0.3958], ["Li", "2i", 0.4305, 0.0478, 0.8761], ["Li", "2i", 0.4645, 0.5744, 0.3714], ["Li", "2i", 0.4763, 0.322, 0.1136], ["Ge", "2i", 0.1655, 0.7061, 0.1484], ["Ge", "2i", 0.4427, 0.7907, 0.6342], ["O", "2i", 0.1401, 0.2038, 0.8491], ["O", "2i", 0.1787, 0.7111, 0.3244], ["O", "2i", 0.19, 0.9352, 0.593], ["O", "2i", 0.1929, 0.4859, 0.0905], ["O", "2i", 0.3482, 0.6093, 0.7573], ["O", "2i", 0.363, 0.8376, 0.0343], ["O", "2i", 0.3813, 0.3265, 0.5093], ["O", "2i", 0.3934, 0.1037, 0.278]], "relaxed_in": "r²SCAN", "before_relaxation": {"source": "a measured one from the Crystallography Open Database", "space_group": "P-1", "cell": {"a": 5.849, "b": 7.511, "c": 9.929, "alpha": 83.61, "beta": 76.48, "gamma": 79.67}, "sites": [["K", "2i", 0.0015, 0.3837, 0.3853], ["K", "2i", 0.0458, 0.1423, 0.1281], ["Li", "2i", 0.1887, 0.4454, 0.896], ["Li", "2i", 0.1999, 0.1732, 0.6452], ["Li", "2i", 0.2003, 0.9392, 0.3964], ["Li", "2i", 0.4368, 0.0492, 0.877], ["Li", "2i", 0.4679, 0.5777, 0.3705], ["Li", "2i", 0.4801, 0.3258, 0.1107], ["Ge", "2i", 0.1649, 0.7067, 0.1488], ["Ge", "2i", 0.4409, 0.7898, 0.6347], ["O", "2i", 0.1385, 0.2057, 0.8474], ["O", "2i", 0.1822, 0.7109, 0.3228], ["O", "2i", 0.1917, 0.9327, 0.5942], ["O", "2i", 0.197, 0.4883, 0.0897], ["O", "2i", 0.3453, 0.6097, 0.756], ["O", "2i", 0.3619, 0.8377, 0.0363], ["O", "2i", 0.3819, 0.3241, 0.5084], ["O", "2i", 0.3974, 0.1033, 0.2791]]}}, "values": {"formation_energy_eV_per_atom": -2.095, "energy_above_hull_meV_per_atom": 0, "cohesive_energy_eV_per_atom": 4.41, "band_gap_eV": 4.88, "gap_is_direct": false, "least_direct_gap_eV": 4.96, "density_g_per_cm3": 3.19, "volume_Å3_per_atom": 11.37, "magnetic_order": "none", "dimensions_of_bonding": 3, "is_polar": false, "nearest_neighbours_Å": {"Ge–O": 1.76, "Li–O": 1.9, "K–O": 2.69}, "neighbours": {"K1": "8 O at 2.72 to 2.93 Å [KO₈ cube]", "K2": "8 O at 2.69 to 3.12 Å and 6 Li at 3.00 to 3.14 Å [2 more O at 3.49 to 3.59 Å]", "Li1, Li2, Li4 and Li6": "4 O at 1.90 to 2.20 Å [LiO₄, with angles of 82 to 122°]", "Li3 and Li5": "4 O (3 at 1.92 to 1.97 and 1 at 2.21 to 2.22 Å) [LiO₄, with angles of 83 to 119°]", "Ge1 and Ge2": "4 O at 1.76 to 1.79 Å [GeO₄ tetrahedron, angles 102 to 115°]", "O1, O2, O4, O5 and O8": "1 Ge at 1.76 to 1.79 Å, 3 Li at 1.90 to 2.20 Å and 2 K at 2.69 to 2.93 Å", "O3 and O7": "1 Ge at 1.76 Å, 3 Li (2 at 1.92 to 1.94 and 1 at 2.21 to 2.22 Å) and 2 K at 2.73 to 2.90 Å", "O6": "1 Ge at 1.76 Å, 3 Li (1 at 1.95, 1 at 2.00 and 1 at 2.10 Å) and 2 K at 2.76 and 3.12 Å"}, "shortest_distances_of_other_pairs_Å": {"Li–Ge": 2.66, "Li–Li": 2.69, "K–K": 3.02, "K–Ge": 3.15, "Ge–Ge": 3.9}, "lowest_mixture_of_other_formulas": [{"formula": "Li4GeO4", "space_group": "Cmcm", "share_of_atoms": 0.5, "formation_energy_eV_per_atom": -2.148, "structure_is_from": "the Materials Project"}, {"formula": "K2Li2GeO4", "space_group": "P-1", "share_of_atoms": 0.5, "formation_energy_eV_per_atom": -2.005, "structure_is_by_analogy": true}], "energy_above_that_mixture_meV_per_atom": -18}, "measured": ["Measured at an unlisted temperature: a = 5.849 Å, b = 7.511 Å, c = 9.929 Å, α = 83.61°, β = 76.48° and γ = 79.67° (Werthmann and Hoppe, Zeitschrift für anorganische und allgemeine Chemie 509, 7, 1984; COD 1536511). The relaxed volume is 1.6% smaller. In the measured cell, the relaxed fractional coordinates put every atom within 0.08 Å of its measured place.", "Measured: volume 11.56 Å³/atom (diffraction)."], "notes_on_the_results": {"notes": ["Through their 4 O, Li1, Li2, Li5 and Li6 each share edges with 1 Li and 1 Ge, and corners with 6 Li (Li–O–Li 92 to 158°) and 2 Ge. Through their 4 O, Li3 and Li4 each share edges with 2 Li, and corners with 4 Li (Li–O–Li 96 to 154°) and 4 Ge. Through its 4 O, each Ge shares edges with 2 Li, and corners with 8 Li. That count leaves out K.", "The relaxed crystal is itself among the listed phases, one from the Materials Project, and the Materials Project or the COD lists a sample in its space group.", "No moments survive from a start with parallel spins.", "The band gap is indirect, from a point near k = (0.13, 0.32, 0.5) to Γ. The least direct gap lies at Γ. Here k is in the reciprocal axes of the conventional cell."]}, "run_times": {"relaxation_and_ground_state": ["The learned potential PET-MAD, first guess at the structure, which DFT may not use (36 atoms): 13 s on 4 vCPUs (Intel Xeon).", "r²SCAN single point, 2 runs (36 atoms): 16 s (30 k-points, spin-polarised) and 22 s (108 k-points) on 16 vCPUs (AMD EPYC).", "r²SCAN relaxation (36 atoms, 30 k-points, 4 steps): 14 s on 16 vCPUs (AMD EPYC).", "r²SCAN single point with band energies, 3 runs (36 atoms, 30 k-points): from 11 s (bands at 22 k-points) to 29 s (bands at 117 k-points) on 16 vCPUs (AMD EPYC), summing to 52 s.", "Together these used 29 vCPU-minutes."]}}